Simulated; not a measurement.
{"formula": "SrCaAs2", "space_group": "P-62m", "property": "piezoelectric response", "method": {"name": "r²SCAN+rVV10, from the Berry phases and stresses of strained cells, the Born charges and the vibrations at Γ, at 0 K, with the response to a field in r²SCAN", "program": "dft", "known_error": "In our tests of r²SCAN on three crystals like wurtzite, d₃₃ was 2 to 20% from the measured one, and a soft crystal's coefficients, or those whose electrons' and atoms' parts largely cancel, can be much further off."}, "notes": ["The coefficients are the independent ones of one domain, in Voigt's notation, with x along a and y in the plane of a and b. e is for a held strain, and d for a free crystal. Both change sign in the inverted crystal."], "caution": "The crystal's structure or ground state is in some doubt; see the notes after the results.", "values": {"largest_longitudinal_e_C_per_m2": 0.11, "largest_longitudinal_d_pC_per_N": 2.1, "largest_shear_d_pC_per_N": 4.3, "size_of_hydrostatic_d_pC_per_N": 0.0, "largest_longitudinal_g_mV_m_per_N": 25.0, "largest_thickness_coupling_k2_percent": 0.2, "largest_shear_thickness_coupling_k2_percent": 0.6, "largest_clamped_film_e31f_C_per_m2": 0.16, "largest_harvesting_figure_GPa": 0.29, "e_C_per_m2": {"e11": -0.11}, "d_pC_per_N": {"d11": -2.1}, "elastic_constants_GPa": {"C11": 86.0, "C12": 33.1, "C13": 26.2, "C33": 91.5, "C44": 31.8}}, "structure": {"cell": {"a": 8.027, "c": 6.083}, "sites": [["Sr", "3f", 0.3544, 0, 0], ["Ca", "3g", 0.6856, 0, 0.5], ["As", "2e", 0, 0, 0.2118], ["As", "4h", "1/3", "2/3", 0.2946]], "relaxed_in": "r²SCAN+rVV10", "starting_structure": "a calculated one, made by putting other elements into a structure from the Materials Project or the Crystallography Open Database and relaxing it with the learned potential PET-OMat"}, "ground_state": {"method": "r²SCAN+rVV10", "program": "dft", "energy_above_hull_meV_per_atom": 9, "magnetic_order": "none"}, "notes_on_the_results": {"notes": ["The longitudinal e is largest in size along a, at −0.11 C/m². Of that, −0.04 comes from the electrons with the atoms held, and −0.07 from the atoms' shifts, to which the vibration at 140 cm⁻¹ (63% Sr, 21% As and 16% Ca, by kinetic energy) gives −0.14.", "A plate's most nearly longitudinal thickness vibration has a coupling k² of up to 0.2%, with the plate's normal along a. Along it, the static permittivity with the cell held is 9.6, and the stiffness against stretching is 86 GPa. A shear thickness vibration's k² is up to 0.6%, with the normal along the lattice's [1 −1 0]. Its motion is along (x, y, z) = (0.50, 0.87, 0.00), with an e of 0.11 C/m² in size and a stiffness at zero field of 26.5 GPa. The static permittivity along that normal is 9.6.", "In a film that its substrate holds in the plane, the transverse coefficient e₃₁,f, which is the charge on its faces for a stretch in the plane, is up to 0.16 C/m² in size, with the film's normal along a. With that normal, e₃₁,f is +0.16 C/m² for a stretch along (x, y, z) = (0.00, 1.00, 0.00), against +0.03 for one across that. Of the +0.16, +0.06 comes from the electrons with the atoms held, and +0.10 from the atoms' shifts, to which the vibration at 140 cm⁻¹ (63% Sr, 21% As and 16% Ca, by kinetic energy) gives +0.19. The harvesting figure e₃₁,f²/ε is up to 0.29 GPa, with the normal along a, where the film's relative permittivity is 9.6.", "In size, the largest longitudinal d is 2.1 pC/N, along a. The largest voltage coefficient g of a plate with electrodes on its faces, which is d over the free crystal's permittivity, both along its normal, is 25.0 mV m/N, along a. The largest shear coefficient of any cut is 4.3 pC/N in size, with the field along the lattice's [1 −1 0], and the shear in a plane that contains the field. The crystal isn't polar, so an equal pressure on all sides gives no polarisation.", "The remaining notes are on the crystal's structure and ground state.", "The crystal lies 9 meV per atom above another structure of this formula, one from our own calculations in space group P6_3/mmc.", "In r²SCAN+rVV10, a gap as narrow as this crystal's is often half the real one, or less."]}, "run_times": {"this_property": ["r²SCAN+rVV10 finite-difference Γ-point phonons with their ground state (12 atoms, 80 k-points): 62 s on 16 vCPUs (AMD EPYC).", "r²SCAN DFPT permittivity and Born charges with their ground state (12 atoms, 80 k-points, 288-point k-mesh for the density and further k-points of its own for the field's response): 2.0 min on 16 vCPUs (AMD EPYC).", "r²SCAN+rVV10 single point with Berry-phase polarisation, 3 runs (12 atoms, 96 k-points): 15 to 17 s each on 4 vCPUs (AMD EPYC), summing to 48 s.", "r²SCAN+rVV10 single point with Berry-phase polarisation, 2 runs (12 atoms, 96 k-points): 14 to 15 s each on 16 vCPUs (AMD EPYC).", "Together these used 60 vCPU-minutes."]}}